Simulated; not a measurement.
{"step": "Co(CH3)Cl* + H* → CoCl* + CH4*", "face": "Co(0001)", "about": "Part of a network of reactions for the thermal atomic layer deposition of Co on itself. The slab was cut from the crystal at rev-vdW-DF2's lattice (a = 2.478, c = 4.003 Å), and is 6.0 Å thick, with its lowest 50% of atoms held. It's a magnet in rev-vdW-DF2, with up to 1.7 μB on an atom, and the learned potentials that proposed its structures take no spin. In rev-vdW-DF2's tests of this slab with Cl, CO and an adatom, a finer k-mesh than the energies' moved an energy of adsorption by up to 0.02 eV (1.2%), a wider cell (where the site was the same) by 0.01 eV (0.7%), and more held layers by 0.02 eV (0.9%), where the percentages are of those energies' mean size. r²SCAN+rVV10 makes the clean slab a stronger magnet than rev-vdW-DF2 does (1.80 μB an atom against 1.67), and can stand apart on it: counted from CH₄ and H₂, it puts a C atom 0.67 eV higher, against at most 0.13 on the pure metals without spin.", "method": "Plane-wave PAW DFT in our DFT code. rev-vdW-DF2 made the structures and vibrations, from starts that learned potentials proposed, and r²SCAN+rVV10, optB88-vdW and RPBE are single points on those structures. optB88-vdW is close kin to rev-vdW-DF2, so their agreement shows little, and RPBE has no dispersion, so it binds large fragments too weakly. A star marks what is adsorbed. Each fragment is alone in its cell on a clean face, where a film that grows is crowded and rough. Energies are electronic, with no zero-point energy unless they say so. The slab is Co64, with its lowest 32 atoms held, in a cell of 0.85 nm² by 22.5 Å, with a dipole correction. Its k-mesh is 2×2 shifted for structures and 3×3 shifted for energies, which are extrapolated from a Gaussian smearing of 0.2 eV. Each energy had a search for lower electronic states. rev-vdW-DF2's also tested for a magnet, and the other methods have spin only where it found one. Wavenumbers are with the slab held still, so by the reduced mass the stretch of a bond to one of its atoms is too low, by up to about half where that atom is much the lighter. Reactants and products are each at their lowest found, and apart, from runs that aren't among those timed here. Atoms count as bonded within 1.22 times the sum of their covalent radii plus 0.1 Å, and hollows of different stacking aren't told apart.", "search": "The learned potential PET-MAD began 36 scans and 80 guesses with the bonds half made, and refined the lowest. Another learned potential climbed from 32 copies of the lowest tops. DFT tried 2 of the lowest paths, and a lower one may exist. Moves between sites and conformers are taken to be faster than the step. One calculator jumped between all these structures, which is the likely cause of any warning on its trajectory's energy.", "known_errors": ["Against 15 barriers of small molecules on Ru, Rh, Ir and NiAl, derived from measurements (three are those of functionals that match molecular beams, one of them RPBE), the mean absolute error was 0.41 eV (46% of the mean size) in rev-vdW-DF2, 0.50 (55%) in r²SCAN+rVV10, 0.35 (39%) in optB88-vdW and 0.16 (18%) in RPBE. On average rev-vdW-DF2 put the 7 from the gas 0.56 eV (77%) too low, the 5 splittings on the surface 0.29 eV (31%) too low and the 3 recombinations 0.28 eV (22%) too high. In rev-vdW-DF2, 29 differences between them of over 0.2 eV (0.87 on average) were 58% off, and 86% had the right sign. So rev-vdW-DF2 missed our pass mark (0.2 eV and 25%, with differences under 50% off and 85% right in sign). RPBE met it. Trends between faces are barely tested. No measured case had a halogen, a precursor or a large ligand, or was on Mo or a silicide.", "In all 26 whole reactions that were checked against tabulated enthalpies (of metal halides, carbonyls and RuO₄), all four methods put the way from the gaseous precursor to the film too far uphill, by a mean 1.6 to 1.9 eV a molecule (47% to 57% of the mean size). Their spread doesn't show this error, and how it's shared among the steps is unknown.", "A random 162 steps were searched again on PET-MAD alone, about three times as hard and from another seed. In rev-vdW-DF2 its top was over 0.1 eV lower (about 14% of a typical barrier) in 24, and that much higher in 11. Only 10 of the lower ones were converged saddles that lead to the products, and those were at most 0.5 eV lower.", "As a test of the program alone, VASP made r²SCAN+rVV10 single points on the same structures for 1099 steps of smaller fragments without spin. Its barriers differed from our DFT code's by a mean 0.004 eV (0.6% of their mean size), and by at most 0.03."], "outcome": "The top is a saddle that was converged on DFT's forces, with a negative curvature along its mode. DFT relaxations from its two sides gave the structures before and after it. Those could stop at 0.05 eV/Å, so either may be a shelf and no true minimum. It's the highest point of a path of several stages, not all of which DFT followed.", "top_above_the_reactants_eV": {"rev-vdW-DF2": 0.8, "r²SCAN+rVV10": 0.93, "optB88-vdW": 0.79, "RPBE": 0.66, "range": "0.27 eV, 34% of their mean size (0.14 eV without RPBE)"}, "reaction_energy_eV": {"rev-vdW-DF2": 0.22, "r²SCAN+rVV10": 0.18, "optB88-vdW": 0.09, "RPBE": -0.53, "range": "0.75 eV, 294% of their mean size (0.13 eV without RPBE)", "signs": "differ, but only by RPBE's"}, "rates": {"about": "By transition-state theory, at kT/h over the highest in free energy of the top and the two sides, with no tunnelling, diffusion or count of equivalent paths. Where two fragments meet, a constant is per site, and is to be multiplied by both coverages. The adsorbate's atoms vibrate harmonically on a rigid slab, with imaginary modes and those under 50 cm⁻¹ raised to that, which understates the entropy of what is loosely bound.", "°C": [200, 300, 400], "forward": {"rev-vdW-DF2_zero_point_change_to_the_top_eV": -0.01, "rev-vdW-DF2_prefactor_over_the_top_at_300_°C_per_s": "7.1e+13", "log10_rate_constant_per_s": {"rev-vdW-DF2": [5.3, 6.9, 8.0], "r²SCAN+rVV10": [4.0, 5.8, 7.0], "optB88-vdW": [5.5, 7.0, 8.1], "RPBE": [6.8, 8.1, 9.0], "range": [2.8, 2.3, 2.0], "range_without_RPBE": [1.5, 1.2, 1.1]}}, "backward": {"rev-vdW-DF2_zero_point_change_to_the_top_eV": -0.13, "rev-vdW-DF2_prefactor_over_the_top_at_300_°C_per_s": "2.7e+10", "log10_rate_constant_per_s": {"rev-vdW-DF2": [5.6, 6.4, 7.0], "r²SCAN+rVV10": [3.9, 5.0, 5.8], "optB88-vdW": [4.4, 5.4, 6.2], "RPBE": [-0.9, 1.1, 2.5], "range": [6.5, 5.3, 4.5], "range_without_RPBE": [1.7, 1.4, 1.2]}}}, "in_rev-vdW-DF2": {"apart": {"Co(CH3)Cl*": "Co to 4 Co; C to 1 Co; Cl to 1 Co", "H*": "H to 3 Co", "CoCl*": "Co to 3 Co", "CH4*": "no bond to the slab"}, "along_the_path": {"before": {"eV_against_the_top_on_the_structures_mesh": -0.27, "parting_Co1–C2_Å": 1.94, "forming_C2–H7_Å": 2.47, "bonded": "Co to 3 Co; Cl to 2 Co; H to 2 Co"}, "top": {"eV_against_the_top_on_the_structures_mesh": 0.0, "parting_Co1–C2_Å": 2.0, "forming_C2–H7_Å": 1.61, "bonded": "Co to 4 Co; Cl to 2 Co"}, "after": {"eV_against_the_top_on_the_structures_mesh": -0.65, "parting_Co1–C2_Å": 2.38, "forming_C2–H7_Å": 1.11, "bonded": "Co to 3 Co; Cl to 3 Co"}}, "at_the_top": {"bonds_to_the_slab_Å": {"Co1–Co(s)": [2.23, 2.28, 2.64, 2.71], "Cl6–Co(s)": [2.32, 2.55]}, "own_bonds_Å": {"Co1–C2": 2.0, "C2–H3": 1.1, "C2–H4": 1.1, "C2–H5": 1.1, "Co1–Cl6": 2.32, "Co1–H7": 1.53}, "bader_charge_e": -0.35, "bader_charges_e": {"Co1": 0.38, "C2": -0.22, "H3": 0.03, "H4": 0.04, "H5": 0.03, "Cl6": -0.53, "H7": -0.07}, "work_function_eV": {"clean": 5.21, "with_it": 4.71}, "d_band_centre_of_the_bonded_atoms_when_clean_eV": -1.39, "moment_of_the_cell_μB": {"clean": 106.89, "with_it": 107.99}, "largest_move_of_a_slab_atom_Å": 0.15, "wavenumbers_cm-1": "775i 49 63 69 129 137 156 165 197 227 323 455 692 816 1160 1364 1404 1750 2916 3015 3041", "structure_Å": "Co1 0.00 0.00 1.76; C2 -0.78 0.64 3.48; H3 -1.53 1.42 3.68; H4 -1.14 -0.32 3.90; H5 0.18 0.95 3.91; Cl6 1.33 -1.86 2.17; H7 -1.14 1.01 1.96; Co(s) -0.64 -1.07 -0.09; Co(s) -1.73 1.13 0.12; Co(s) 1.92 -0.97 0.10; Co(s) 0.72 1.22 -0.02; Co(s) 0.69 -3.15 0.07"}}, "run_times": ["a search for a fragment's poses with the learned potential PET-MAD (70 atoms): 732 s on 16 vCPUs (Intel Xeon).", "a search for a step's saddles with the learned potential PET-MAD (71 atoms): 5,688 s on 16 vCPUs (Intel Xeon).", "rev-vdW-DF2 search for a saddle and its ends in our DFT code, with the learned potential PET-MAD choosing the steps (71 atoms): 5,168 s on 16 vCPUs (AMD EPYC).", "rev-vdW-DF2 relaxation of a slab in our DFT code (64 atoms): 82 s on 16 vCPUs (Intel Xeon).", "rev-vdW-DF2 single point on a slab in our DFT code, with a search for lower electronic states, 3 runs (64 to 71 atoms): 138 to 294 s each on 16 vCPUs (AMD EPYC, Intel Xeon).", "r²SCAN+rVV10 single point on a slab in our DFT code, with a search for lower electronic states, 2 runs (64 to 71 atoms): 241 to 770 s each on 16 vCPUs (AMD EPYC, Intel Xeon).", "optB88-vdW single point on a slab in our DFT code, with a search for lower electronic states, 2 runs (64 to 71 atoms): 274 to 277 s each on 16 vCPUs (AMD EPYC, Intel Xeon).", "RPBE single point on a slab in our DFT code, with a search for lower electronic states, 2 runs (64 to 71 atoms): 124 to 146 s each on 16 vCPUs (AMD EPYC).", "searches for saddles and their ends with a learned potential, and not DFT (71 atoms): 13 s on one shared H100.", "rev-vdW-DF2 force constants of an adsorbate by finite differences in our DFT code, 2 runs (71 atoms): 458 to 1,134 s each on 16 vCPUs (AMD EPYC, Intel Xeon)."]}